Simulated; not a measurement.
{"formula": "MgZr5In6", "space_group": "C2/m", "property": "optical response and colour of a metal", "method": {"name": "r²SCAN", "program": "dft", "known_error": "In our tests on 21 metals, its reflectance near 633 nm missed the measured one by 4 percentage points in the median, but by 19 to 28 in copper, TiN and AuAl₂, and in an earlier test by 38 in VN."}, "notes": ["The spectrum is that of independent particles, without local fields or spin–orbit coupling. The free electrons' damping isn't calculated, but taken as 0.1 eV. The transitions between bands are smeared by 0.1 eV, and their lifetimes, which would smooth peaks and dips, are left out.", "A reflectance is a flat surface's at normal incidence, and the colour is that of its mirror reflection in daylight. They and ε are means over polarisations. The film is free-standing and has that mean ε, and the sunlight is AM1.5G. The sphere is far smaller than the wavelength, and a value for a range is a mean over photon energy.", "The lowest plasmon is taken as the first energy at which ε₁ rises through zero with an ε₂ under 2, or under 5 if that zero is sharp. The strongest peak of energy loss can lie far higher. Over 8 eV ε₁ often grazes zero, so the plasmon can be many eV wide, and another zero could have counted. Its energy hasn't been tested against measurement."], "values": {"unscreened_plasma_energy_of_free_electrons_eV": 2.87, "least_unscreened_plasma_energy_over_polarisations_eV": 2.29, "polarisation_of_plasmon_and_onset": "in the direction in which the crystal conducts best", "lowest_plasmon_eV": 13.99, "interband_onset_eV": null, "reflectance_percent": {"450 nm": 48, "550 nm": 49, "633 nm": 51, "650 nm": 51}, "permittivity_at_633_nm": {"ε1": 3.4, "ε2": 20}, "interband_ε2": {"0.5 eV": 57, "0.75 eV": 37, "1 eV": 26, "1.25 eV": 22, "1.5 eV": 22, "2 eV": 19, "3 eV": 16, "5 eV": 11}, "colour_CIELAB": {"L*": 76, "a*": 1, "b*": 1, "C*": 2}, "sunlight_absorbed_by_an_opaque_piece_percent": 46, "daylight_through_a_10_nm_film_percent": 25, "width_of_hyperbolic_range_eV": 0.0, "absorption_of_a_small_sphere_in_water_um2_per_um3": {"400 to 700 nm": 13, "700 to 1350 nm": 5.7}, "mean_interband_ε2_from_800_to_2500_nm": 30}, "structure": {"cell": {"a": 15.319, "b": 6.277, "c": 5.452, "beta": 89.81}, "sites": [["Mg", "2a", 0, 0, 0], ["Zr", "2b", 0, 0.5, 0], ["Zr", "4i", 0.1648, 0, 0.3161], ["Zr", "4i", 0.3318, 0, 0.6672], ["In", "4h", 0, 0.2488, 0.5], ["In", "8j", 0.1654, 0.249, 0.8285]], "relaxed_in": "r²SCAN", "starting_structure": "a calculated one from the Alexandria database"}, "ground_state": {"method": "r²SCAN", "program": "dft", "energy_above_hull_meV_per_atom": 25, "magnetic_order": "none"}, "notes_on_the_results": {"notes": ["The free electrons' plasma energy is 2.87 eV (3.3 at 28° from a, 2.9 along b and 2.3 at 29° from c). The plasmon is given for light polarised in the direction in which the crystal conducts best. That polarisation's ε₁ first rises through zero at 1.17 eV, but with an ε₂ of 25 that is too damped to count as a plasmon. The lowest zero that is sharp, or has little loss, is the plasmon at 13.99 eV.", "For light polarised in the direction in which the crystal conducts best, the ε₂ of the transitions between bands is already over 1 at 0.3 eV, the lowest energy that is looked at, so no onset is given. A clear window, in which it stays under 1 just above the plasmon, is looked for only where the plasmon lies under 5 eV.", "The absorption of a small sphere of it in water has no strong, clear peak between 0.5 and 5 eV, but rises to 44 μm² per μm³ by 5 eV. The sphere's plasmon needs ε₁ near −3.5 and a small ε₂.", "From 3.20 eV to 5.53 eV, ε₁ is negative for one polarisation and positive for another, and that is the widest of several such stretches. But to count as hyperbolic it has to be larger in size than ε₂ in both, and no such range is 0.05 eV wide. Within that stretch it comes nearest at 4.04 eV, where ε is −2.0 + 12i at 38° from a and 1.0 + 11i at 38° from c."]}, "run_times": {"this_property": ["r²SCAN single point with independent-particle optics (12 atoms, 216 k-points, 108-point k-mesh for the optics, 175 bands, k·p interpolation between the k-points): 53 s on 16 vCPUs (AMD EPYC)."]}}